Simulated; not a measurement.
{"formula": "Ti2AuZn2", "space_group": "P4/mbm", "property": "plasma frequency and Fermi velocity", "method": {"name": "r²SCAN", "program": "The DFT code and BoltzTraP2 26.3.1", "known_error": "In our tests on 28 metals, its plasma frequencies missed the measured ones by 13% in the median and were mostly too high, most of all in the magnets Fe and FeSn, at 1.7 and 2.6 times the measured."}, "notes": ["BoltzTraP2 interpolated the bands from 663 irreducible k-points. The sums over the Fermi surface are at 300 K, without spin–orbit coupling. The plasma frequency is Drude's, unscreened. All electrons are taken to have one mean free path λ, which isn't calculated. Correlations that make electrons heavier are left out.", "These are the figures of the magnetic order that is given, and can change much with that order."], "caution": "The crystal's structure or ground state is in some doubt; see the notes after the results.", "values": {"plasma_frequency_eV": 2.18, "rms_fermi_velocity_1e5_m_per_s": 2.16, "resistivity_times_mean_free_path_1e-16_ohm_m2": 24.6, "lowest_plasma_frequency_eV": 1.51, "highest_plasma_frequency_eV": 3.11, "resistivity_times_mean_free_path_along_best_axis_1e-16_ohm_m2": 13.1, "resistivity_times_mean_free_path_along_worst_axis_1e-16_ohm_m2": 43.8}, "structure": {"cell": {"a": 6.62, "c": 3.596}, "sites": [["Ti", "4g", 0.1673, 0.6673, 0], ["Au", "2b", 0, 0, 0.5], ["Zn", "4h", 0.3695, 0.8695, 0.5]], "relaxed_in": "r²SCAN", "starting_structure": "a calculated one from the Alexandria database"}, "ground_state": {"method": "r²SCAN", "program": "dft", "energy_above_hull_meV_per_atom": 103, "magnetic_order": "antiferromagnetic", "kind_of_order_is_decided_in_this_method": false}, "notes_on_the_results": {"notes": ["The plasma frequency is 1.51 eV in the ab plane and 3.11 along c, with a root mean square of 2.18. On their own k-mesh, these sums have 0.61 states per eV and atom at the Fermi level.", "The resistivity times λ is 43.8 × 10⁻¹⁶ Ω m² in the ab plane and 13.1 along c, with a harmonic mean of 24.6.", "The remaining notes are on the crystal's structure and ground state.", "The magnetic order is undecided, since the lowest states are too close to rank with confidence. Only some starts reach its moments, and DFT often gives such a metal moments that the real one lacks, so this one's may not be real."]}, "run_times": {"this_property": ["r²SCAN single point with band energies, 8 runs (20 atoms, 288 k-points, spin-polarised): from 26 s (bands at 40 k-points) to 1.9 min (bands at 320 k-points) on 16 vCPUs, summing to 9.4 min.", "BoltzTraP2, band interpolation and Boltzmann transport, 4 runs (20 atoms, 32 bands): from 9 s (40 irreducible k-points) to 15 s (663 irreducible k-points) on 4 vCPUs (AMD EPYC), summing to 43 s.", "Together these used 2.6 vCPU-hours."]}}